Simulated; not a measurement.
{"formula": "NdScO3", "space_group": "Pnma", "property": "the gap's shift by zero-point motion and by warming, and its slope", "method": {"name": "the gap with temperature, starting from the crystal as relaxed in r²SCAN", "program": "VASP 6.6.1; our DFT code; the learned potential PET-OMat", "settings": {"functional": "r2SCAN"}, "run_in": "r²SCAN", "in_general": "Second-order perturbation theory (Allen, Heine and Cardona, non-adiabatic) shifts the ground state's band edges by PBEsol's or r²SCAN's harmonic phonons, corrected for long polar waves. Thermal expansion comes from a learned potential, which relaxes the crystal itself, and its effect from the ground state's method. Anharmonicity, spin–orbit coupling and excitons are omitted. PBE's zero-point shifts mostly lie within 25% of measured ones (Miglio and others, 2020), and slopes are usually too gentle. A run that names no functional takes r²SCAN where the tool allows that for the crystal, and otherwise PBEsol. In our tests on 15 crystals, r²SCAN's zero-point shifts were 40% over measured ones at the median. PBEsol's shifts are ABINIT's or Quantum ESPRESSO 7.5's, with our own pseudopotentials. r²SCAN's are VASP's, from displaced supercells. Our scripts join the sums and work out α, the expansion, supercells' force constants and, outside ABINIT, the longest waves.", "caveats": ["Its expansion is a learned potential's. Such potentials' expansions are typically 10 to 20% off measurement, and they often err on which axis expands more.", "Our PAW files hold the 4f electrons of Nd in the core, as those of a trivalent ion, so its 4f moments and levels are left out unless a method treats that shell by name."]}, "values": {"zero-point_shift_of_the_gap_with_r²SCAN's_phonons_in_meV": null, "shift_of_the_gap_at_300_K_from_the_static_crystal's_with_r²SCAN's_phonons_in_meV": null, "change_of_the_gap_with_temperature_near_300_K_with_r²SCAN's_phonons_in_meV/K": null, "change_of_the_gap_with_temperature_near_300_K_at_a_fixed_lattice_with_r²SCAN's_phonons_in_meV/K": -0.65, "zero-point_shift_of_the_gap_at_a_fixed_lattice_with_r²SCAN's_phonons_in_meV": -501, "shift_of_the_gap_at_300_K_at_a_fixed_lattice_with_r²SCAN's_phonons_in_meV": -603, "band_gap_at_300_K_with_r²SCAN's_phonons_in_eV": null, "Fröhlich_coupling_α_of_the_more_strongly_coupled_carrier_with_r²SCAN's_phonons": 4.2}, "structure": {"cell": {"a": 5.8, "b": 8.02, "c": 5.579}, "sites": [["Nd", "4c", 0.0562, 0.25, 0.4844], ["Sc", "4a", 0, 0, 0], ["O", "4c", 0.4602, 0.25, 0.6081], ["O", "8d", 0.2002, 0.5572, 0.6991]], "relaxed_in": "r²SCAN", "starting_structure": "a measured one from the Crystallography Open Database"}, "notes_on_the_results": {"notes": ["The gap with temperature, by the non-adiabatic theory of Allen, Heine and Cardona in VASP, with r²SCAN's electrons and harmonic phonons in the ground state's own cell. Relaxed again in this calculation, the atoms move by up to 0.01 Å. Between the ground state's band edges this calculation has a gap of 4.93 eV.", "At a fixed lattice, zero-point motion moves the valence edge (at Γ) by +234 meV and the conduction edge (at Γ) by −267, and so the gap by −501. At 300 K these are +279, −324 and −603 meV.", "For comparison, the long-range field of polar phonons alone would bind a hole by 295 meV (α = 4.2, with ⟨√m⟩² = 2.8 electron masses), and an electron by 259 meV (α = 3.7, with ⟨√m⟩² = 2.1 electron masses). That is Fröhlich's αħω, with ε∞ = 4.5, ε₀ = 23.5 and a mean polar phonon of 71 meV. The Born charges and ε∞ are by perturbation theory in our DFT code, with r²SCAN.", "The phonons' mean energy is 41 meV. The atoms' root mean square displacements along one axis at 0 and 300 K are, in pm: O 5.6 and 8.0; Sc 3.8 and 6.1; Nd 3.3 and 6.9.", "The thermal expansion is by the quasi-harmonic approximation to first order, in the learned potential PET-OMat, on a structure that the potential relaxed and DFT didn't. Put on the ground state's own cell, it changes the volume by +0.59% at 0 K and +0.93% at 300 K, by which temperature it has changed a by +0.25%, b by +0.23% and c by +0.45%. In r²SCAN that moves the gap by −18 and −31 meV, with a slope of −0.074 meV/K near 300 K. Such potentials' expansions are typically 10 to 20% off measurement, and they often err on which axis expands more. No other learned potential that this tool uses knows all its elements, to check that by.", "At a fixed lattice, the gap changes by −0.650 meV/K near 300 K. With the expansion's −18 and −31 meV, its shifts at 0 and 300 K would be −518 and −634 meV, with a slope of −0.724 meV/K, but those totals count as no value.", "The phonons were calculated in one supercell, of 80 atoms and with one wave vector for its electrons, and interpolated to a mesh of 14×10×14, with a correction for longer polar waves. Halving that mesh moves the shifts at 0 and 300 K by 9 and 11 meV, and the slope by 0.05 meV/K. Another valley lies close to the valence edge, and may shift differently. The sum's broadening, of 20 meV, makes the polar phonons' part of the slope a tenth or two too steep."]}, "run_times": {"this_calculation": ["Our DFT code, r²SCAN single point, 5 runs (20 atoms): from 11 s (36 k-points) to 27 s (150 k-points) on 4 vCPUs, summing to 83 s.", "Our DFT code, r²SCAN DFPT permittivity and Born charges with their ground state (20 atoms, 36 k-points, 144-point k-mesh for the field's response in a reduced basis): 1.9 min on 16 vCPUs (AMD EPYC).", "The learned potential PET-OMat, relaxation, and quasi-harmonic phonons in supercells (20-atom unit cell): 5.1 min on 4 vCPUs (AMD EPYC).", "Our DFT code, r²SCAN single point with band energies, 4 runs (20 atoms, 36 k-points, bands at 47 k-points): 5 to 10 s each on 16 vCPUs, summing to 25 s.", "Our DFT code, r²SCAN single point with band energies, 4 runs (20 atoms, 36 k-points): from 10 s (bands at 10 k-points) to 16 s (bands at 4 k-points) on 4 vCPUs, summing to 55 s."]}}